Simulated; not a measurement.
{"formula": "Na3ReF8", "space_group": "I4/mmm", "property": "a calculation that gave no result", "of": {"calculation": "magnetocrystalline anisotropy", "settings": {"functional": "r2SCAN", "self-consistent": false}}, "method": {"name": "magnetocrystalline anisotropy, for the crystal as relaxed in r²SCAN", "program": "dft"}, "notes": ["The remaining notes are on the crystal's structure and ground state.", "With spin–orbit coupling a gap in r²SCAN is usually too narrow, so it needn't be nearer the real one than the gap without.", "The magnetic orders were compared without spin–orbit coupling, which is strong on Re, and can change which is lowest.", "r²SCAN can choose the wrong magnetic order, or give one to a crystal that really has none."], "caution": "The crystal's structure or ground state is in some doubt; see the notes after the results.", "structure": {"cell": {"a": 5.242, "c": 10.365}, "sites": [["Na", "2a", 0, 0, 0], ["Na", "4d", 0, 0.5, 0.25], ["Re", "2b", 0, 0, 0.5], ["F", "16m", 0.2216, 0.2216, 0.3878]], "relaxed_in": "r²SCAN", "starting_structure": "a calculated one, made by putting other elements into a structure from the Materials Project or the Crystallography Open Database and relaxing it with the learned potential PET-OMat"}, "ground_state": {"method": "r²SCAN", "program": "dft", "energy_above_hull_meV_per_atom": 6, "magnetic_order": "antiferromagnetic"}, "notes_on_the_results": {"notes": ["The anisotropy is not settled, since the spins' response to spin–orbit coupling could not be solved in second variation. Self-consistent runs, which don't need that response, weren't made.", "The remaining notes are on the crystal's structure and ground state.", "Without a U, the gap in r²SCAN of a compound with moments on an open d shell can be several times too narrow."]}, "run_times": {"this_calculation": ["r²SCAN single point with force-theorem magnetic anisotropy, stopped by an error (24 atoms, 45 k-points, spin-polarised): 32 s on 16 vCPUs (Intel Xeon).", "r²SCAN single point (24 atoms, 45 k-points, spin-polarised): 32 s on 4 vCPUs (Intel Xeon).", "pymatgen, Ewald sums of magnetic dipoles: 1 s on 4 vCPUs (AMD EPYC).", "Together these used 11 vCPU-minutes."]}}